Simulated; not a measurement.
{"formula": "Ta3VRu2", "space_group": "P4/mmm", "property": "orbital make-up of the electronic states", "method": {"name": "r²SCAN, with Löwdin's projections of the states", "program": "our DFT code", "known_error": "In our tests on 61 crystals, our DFT code and VASP agreed within 0.05 eV on a centre and 1 point on a share nine times in ten, but another choice of orbitals often changes a share by 10 to 60% of itself, and typically moves a centre by 0.1 eV, or by 0.3 for an early metal's d and 0.7 for a metal's p."}, "notes": ["Our DFT code projects the states on free atoms' orbitals, made orthogonal by Löwdin's method, and our own script averages over energy, so counts and shares are approximate.", "A shell's centre is the mean energy of the middle 80% of its filled states, over all its element's atoms, and its marks are the means around their 10% and 90% points. Its count includes its share of the bonds, so a formally empty shell has one too.", "Energies are from the Fermi level, and states are counted down to −12 eV, or −17 for Ta 5d and V 3d. A shell may have gaps between its marks, so its centre is a mean and needn't be a level. Weight in a distant band can pull a mark far out, and the centre too.", "Densities of states are of both spins, and are converged to about 5%, except beside narrow peaks and in dips. Those at the Fermi level are averaged over about 0.1 eV, so beside a steep edge they take in its tail.", "The rest of the states lies in shells that aren't named, such as most elements' outer s, or in no orbital, as between the atoms. Most metals' empty p shells aren't projected on, so their neighbours' counts and shares take in part of that weight.", "These states are calculated without spin–orbit coupling, which would split Ta 5d."], "caution": "The crystal's structure or ground state is in some doubt; see the notes after the results.", "structure": {"cell": {"a": 3.139, "c": 9.513}, "sites": [["Ta", "1a", 0, 0, 0], ["Ta", "2g", 0, 0, 0.3403], ["V", "1d", 0.5, 0.5, 0.5], ["Ru", "2h", 0.5, 0.5, 0.1626]], "relaxed_in": "r²SCAN", "starting_structure": "a calculated one from the Alexandria database"}, "values": {"filled_shells": {"Ta 5d": {"electrons_per_atom": 3.9, "centre_eV": -3.03, "lower_mark_eV": -5.3, "upper_mark_eV": -0.9}, "V 3d": {"electrons_per_atom": 4.0, "centre_eV": -1.54, "lower_mark_eV": -3.5, "upper_mark_eV": -0.4}, "Ru 4d": {"electrons_per_atom": 7.3, "centre_eV": -3.6, "lower_mark_eV": -5.4, "upper_mark_eV": -1.8}}, "states_at_the_fermi_level_per_eV_per_atom": 0.46, "mean_states_per_eV_per_atom_in_ranges_from_the_fermi_level": {"−1.5 to 0 eV": 0.72, "−0.3 to 0 eV": 0.48, "0 to 0.3 eV": 0.71, "0 to 1.5 eV": 1.1}, "shares_at_the_fermi_level_percent": {"Ta 5d": 37, "V 3d": 31, "Ru 4d": 25, "the rest": 8}, "states_at_the_fermi_level_per_eV_per_atom_of_its_element": {"Ta 5d": 0.33, "V 3d": 0.84, "Ru 4d": 0.34}}, "ground_state": {"method": "r²SCAN", "program": "our DFT code", "energy_above_hull_meV_per_atom": 31, "magnetic_order": "none"}, "notes_on_the_results": {"notes": ["Within 1.5 eV of the Fermi level the density of states, per eV and atom and averaged over about 0.1 eV, is highest (1.36) at +1.45 eV. Within 1.5 eV of the Fermi level it is lowest (0.46) at the Fermi level.", "The remaining notes are on the crystal's structure and ground state.", "The crystal lies 31 meV per atom above another structure of this formula, one from our own calculations in space group Cmmm."]}, "run_times": {"this_property": ["Our DFT code, r²SCAN single point with density of states (6 atoms, 484 k-points, 3,087-point k-mesh for the density of states): 17 s on 4 vCPUs (AMD EPYC)."]}}